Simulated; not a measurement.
{"formula": "Na3Cr3VO8", "space_group": "C2", "property": "magnetic ordering temperature, exchange couplings and magnons", "method": {"name": "r²SCAN+U (U = 1 eV on Cr and 1 eV on V) fit to collinear orders' energies, with a classical Monte Carlo", "program": "The DFT code and UppASD 6.0.2", "known_error": "On oxides and fluorides with a U it was mostly too low, and came within a quarter of the measured ordering temperature for 7 of 9 in our first test but only 1 of 11 in a second, where it gave 0.1 to 2 times the measured one, and it was far too high for a ferromagnetic iodide."}, "notes": ["These values belong to the calculated collinear order, which may well not be the real one, and another order would have others.", "The couplings are from the energies of collinear orders, with the relaxed crystal held. 22 runs were made, in cells of up to 60 atoms. The k-meshes have 16 to 36 points.", "The Curie–Weiss temperature is much rougher than an ordering temperature, and can have the wrong sign where couplings compete.", "A coupling's neighbours are the number of such pairs that an atom of its first site has, on average.", "With a U the couplings and magnons may still be too strong. Classical spins order too low, which can hide that in the temperature.", "An element's sites are numbered as they come in the structure.", "The remaining notes are on the crystal's structure and ground state.", "In our tests on oxides, the gap in r²SCAN with a U missed measured ones by 0.5 eV on average, and was about as often too wide as too narrow.", "r²SCAN+U can choose the wrong magnetic order, or give one to a crystal that really has none.", "With a U, an order of the d orbitals can distort a crystal far more than it really does."], "caution": "Some of these results are doubtful; see the notes after them.", "structure": {"cell": {"a": 10.238, "b": 5.882, "c": 6.38, "beta": 122.26}, "sites": [["Na", "2a", 0, 0, 0], ["Na", "4c", 0.2498, 0.2476, 0.9997], ["Cr", "2b", 0, 0.5004, 0.5], ["Cr", "4c", 0.249, 0.746, 0.4988], ["V", "2b", 0, 0.9996, 0.5], ["O", "4c", 0.0171, 0.7586, 0.3103], ["O", "4c", 0.0183, 0.2415, 0.3126], ["O", "4c", 0.2272, 0.9964, 0.6926], ["O", "4c", 0.2317, 0.4964, 0.6967]], "relaxed_in": "r²SCAN+U (U = 1 eV on Cr and 1 eV on V)", "starting_structure": "a calculated one from the Alexandria database"}, "values": {"neel_temperature_K": null, "mean_field_temperature_K": null, "curie_weiss_temperature_K": -114, "model_keeps_the_order": null, "magnon_bandwidth_meV": null, "mean_spins_with_what_they_induce_μB": {"Cr2": 3.0, "Cr1": 3.0, "V": 1.0}, "chief_couplings": [{"pair": "Cr2–Cr1", "distance_Å": 2.93, "neighbours": 1, "spins": "opposed", "J_meV": -9.1}, {"pair": "Cr2–Cr1", "distance_Å": 2.97, "neighbours": 1, "spins": "parallel", "J_meV": -3.5}, {"pair": "Cr2–Cr1", "distance_Å": 5.12, "neighbours": 1, "spins": "opposed", "J_meV": 0.09}, {"pair": "Cr2–Cr2", "distance_Å": 2.94, "neighbours": 2, "spins": "opposed", "J_meV": -7.5}, {"pair": "Cr2–Cr2", "distance_Å": 5.11, "neighbours": 1, "spins": "parallel", "J_meV": -1.3}, {"pair": "Cr2–Cr2", "distance_Å": 5.13, "neighbours": 1, "spins": "parallel", "J_meV": -1.2}, {"pair": "Cr1–V", "distance_Å": 2.94, "neighbours": 1, "spins": "opposed", "J_meV": -7.3}, {"pair": "Cr1–V", "distance_Å": 2.94, "neighbours": 1, "spins": "opposed", "J_meV": -7.0}, {"pair": "Cr1–V", "distance_Å": 5.12, "neighbours": 2, "spins": "parallel", "J_meV": 0.45}, {"pair": "Cr2–V", "distance_Å": 2.95, "neighbours": 1, "spins": "parallel", "J_meV": 1.1}, {"pair": "Cr2–V", "distance_Å": 2.95, "neighbours": 1, "spins": "opposed", "J_meV": 0.26}]}, "ground_state": {"method": "r²SCAN+U", "program": "dft", "energy_above_hull_meV_per_atom": 23, "magnetic_order": "antiferromagnetic", "kind_of_order_is_decided_in_this_method": false}, "notes_on_the_results": {"notes": ["They are fitted to E = −Σ J e·e over pairs of unit vectors, so a positive J favours parallel spins. There are 16 couplings, out to 5.6 Å, which take in those of longer bonds. Of the couplings, 5 are too small to tell from none, and taken as none. The fit has no separate term for 2 bonds within that reach, the shortest at 5.66 Å, so their couplings are either missing or taken in by others. The fit misses the energies by 0.07 meV per spin, where those energies span 23 meV per spin.", "All of one atom's couplings add up to: Cr2 +18.9, Cr1 +26.3, V +16.9 meV. In such a sum each counts as positive where it favours this order. In the model, parallel spins lie 23 meV per spin above this order, with the structure held.", "Cooled in UppASD, the model ends in a spiral or canted state, 0.14 meV per spin below this order. That gain is 1.3% of the cooled state's energy. In that state the Cr2–Cr2 pairs at 2.94 Å that are opposed in this order have a mean cosine of −0.87, and the Cr2–Cr1 pairs at 2.97 Å that are parallel in this order have a mean cosine of +0.59. The gain is under twice what the fit misses its own energies by, so it doesn't show which state is really lower.", "In a classical Monte Carlo (UppASD) the cooled state orders at 13 K, against 81 K in mean field. Since that state isn't the collinear order that was calculated, neither of its temperatures is given as a value. In one direction its order has next to no stiffness, since its layers or chains are hardly coupled or since couplings cancel, and a lone layer or chain of such spins never quite orders. So the Monte Carlo's figure is only an estimate: the temperature at which the order spreads across the finite sample that was simulated, or across one of its layers. Whether and where the real crystal orders would depend on its anisotropy and on quantum fluctuations, which are left out.", "With the same couplings, quantum spins that all had one S would have mean-field and Curie–Weiss temperatures (S + 1)/S times as large as these classical ones. But the model's moments differ in size, and if the real spins do too, no such factor holds.", "The remaining notes are on the crystal's structure and ground state.", "The crystal's structure is within 0.1 Å of space group R-3m.", "The crystal's relaxation began in space group R-3m with 15 atoms in the primitive cell, and didn't keep that symmetry.", "The magnetic order is undecided, since the lowest states are too close to rank with confidence."]}, "run_times": {"this_property": ["r²SCAN+U single point, 22 runs (spin-polarised): from 18 s (30 atoms, 36 k-points) to 76 s (60 atoms, 18 k-points) on 16 vCPUs, summing to 16 min.", "UppASD, classical Heisenberg Monte Carlo temperature scan with the model's ground state (8 spins and 36 couplings per cell, supercells of some thousands of spins): 79 s on 16 vCPUs (Intel Xeon).", "Together these used 4.6 vCPU-hours."]}}